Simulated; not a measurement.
{"formula": "Sc6Co2In", "space_group": "Immm", "property": "magnetic ordering temperature, exchange couplings and magnons", "method": {"name": "r²SCAN linear response, with a classical Monte Carlo", "program": "The DFT code and UppASD 6.0.2"}, "notes": ["The spins are turned slightly, with all the electrons free to relax, and the energy is mapped on E = −Σ J e·e over pairs of unit vectors, so a positive J favours parallel spins.", "The Curie–Weiss temperature is much rougher than an ordering temperature, and can have the wrong sign where couplings compete.", "A coupling's neighbours are the number of such pairs that an atom of its first site has, on average.", "An element's sites are numbered as they come in the structure.", "The remaining notes are on the crystal's structure and ground state.", "r²SCAN puts the magnetic metals Cr, Fe and Co too low in energy beside many of their compounds, so one that has been made can seem unstable, most of all where that element is among its competing phases.", "r²SCAN can give a metal moments that are too large, or that the real one lacks, and can choose the wrong order."], "caution": "Some of these results are doubtful; see the notes after them.", "structure": {"cell": {"a": 8.879, "b": 8.88, "c": 9.284}, "sites": [["Sc", "8l", 0, 0.2029, 0.1874], ["Sc", "8m", 0.2815, 0, 0.2339], ["Sc", "8n", 0.309, 0.2864, 0], ["Co", "4e", 0.1254, 0, 0], ["Co", "4i", 0, 0, 0.3835], ["In", "2b", 0, 0.5, 0.5], ["In", "2d", 0.5, 0, 0.5]], "relaxed_in": "r²SCAN", "starting_structure": "a calculated one from the Materials Project"}, "values": {"curie_temperature_K": 61, "mean_field_temperature_K": 183, "curie_weiss_temperature_K": 169, "model_keeps_the_order": true, "magnon_bandwidth_meV": 288, "mean_spins_by_hirshfeld_partitioning_μB": {"Co1": 0.68, "Co2": 0.53}, "chief_couplings": [{"pair": "Co2–Co2", "distance_Å": 2.16, "neighbours": 1, "J_meV": 18.3}, {"pair": "Co2–Co2", "distance_Å": 6.75, "neighbours": 4, "J_meV": -0.8}, {"pair": "Co1–Co1", "distance_Å": 2.23, "neighbours": 1, "J_meV": 39.0}, {"pair": "Co1–Co2", "distance_Å": 3.73, "neighbours": 2, "J_meV": 1.8}, {"pair": "Co1–Co2", "distance_Å": 5.65, "neighbours": 4, "J_meV": 0.8}, {"pair": "Co1–Co2", "distance_Å": 5.83, "neighbours": 2, "J_meV": 1.7}]}, "ground_state": {"method": "r²SCAN", "program": "dft", "energy_above_hull_meV_per_atom": 18, "magnetic_order": "ferrimagnetic"}, "notes_on_the_results": {"notes": ["In this calculation it is a metal. The moments on Sc1 (0.24 μB), Sc2 (0.22 μB) and Sc3 (0.20 μB) count as induced, and not as spins. Induced moments are by Hirshfeld's partitioning. The spins of Co1 and Co2 are given the atoms' own moments, by Hirshfeld's partitioning, since the DFT code's figure for the moment that turns with each is much smaller, or of the other sign. The magnons depend on that choice, and are rough.", "All of one atom's couplings add up to: Co1 +54.1, Co2 +27.7 meV. The model fades them out between 12 and 24 Å, and each sum is of the faded ones, though the chief couplings are given whole.", "In the model this order is stable against every small turn, so no spiral, canting or other order lies lower.", "Moments this small change their size as they turn, which the model leaves out, so the temperatures may be wrong by a factor of two or more.", "The magnons are from linear spin-wave theory without anisotropy, and the long waves' energy doesn't go as the square of their wavevector, so no stiffness is given for them. The higher magnons would be broadened by the electrons' spin flips. The model holds these small moments at a fixed size, so its magnons may be far off.", "The response is on a k-mesh of 256 points, with a smearing of 0.1 eV.", "A metal's distant couplings converge slowly. In our test on 142 metals of up to 16 atoms, by the force theorem, a k-mesh 1.5 times as fine, with the couplings faded out by 36 Å, changed the mean-field temperature by a median 1%. It changed those stiffnesses and magnon speeds that we would give as values by a median 3%, and one in ten by over 14%, and it reversed the order's stability against small turns in 9 of the metals."]}, "run_times": {"this_property": ["r²SCAN single point (18 atoms, 45 k-points, spin-polarised, light settings): 30 s on 4 vCPUs (AMD EPYC).", "r²SCAN single point with exchange couplings (18 atoms, 256 k-points, spin-polarised): 12 min on 16 vCPUs (Intel Xeon).", "UppASD, classical Heisenberg Monte Carlo temperature scan with the model's ground state and spin waves (4 spins and 1,264 couplings per cell, supercells of some thousands of spins): 5.0 min on 2 vCPUs (AMD EPYC).", "Together these used 3.3 vCPU-hours."]}}